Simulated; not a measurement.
{"material": "ZrCu₅ on InGaAs₂(001)", "family": "metallic compounds on III–V and II–VI semiconductors", "design": {"semiconductor": "InGaAs2", "face": "(001)", "contact": "ZrCu5"}, "name": "ZrCu₅ on InGaAs₂(001)", "semiconductor": "InGaAs2", "semiconductor_face": "(001)", "contact": "ZrCu5", "contact_structure": "relaxed from COD 1524372", "contact_space_group": "F-43m", "spin": "none, so any magnetic order is left out", "terminating_element": null, "segregated_element": null, "method": "Periodic cells of alternating semiconductor and contact, each with two interfaces and its own orientation of the contact, which takes the strain. The learned potential PET-MAD chose each cell's endings and arrangement. Our DFT code then relaxed all but the semiconductor's middle in r²SCAN (PAW, 480 eV). A barrier joins r²SCAN's Fermi level to the bulk's HSE06 band edges through the electrostatic potential in that middle, with spin–orbit coupling in the valence edge. It and the interface energy are means of the cell's two interfaces. The interface energy is against the bulk semiconductor and the strained contact, whose strain energy is the learned potential's, at the chemical potentials given, which are in the middle of any range that is left free, and against the pure element for any added atoms. That with no reservoir has each cell at the potentials that favour it least, of those that the two crystals allow with the difference between the two mixed elements held as given. A relaxation has settled once its forces are under 0.12 eV/Å and the next step promises under 0.03 eV, or once they are under 0.35 eV/Å and two steps have gained under 0.03 eV.", "check_against_measurements": {"summary": "This method failed its comparison with measurements on such contacts. Against 47 published barriers of cleanly laid contacts on III–V crystals, nearly all pure metals and two on an antimony-covered face, it was 0.30 eV off (root mean square), and 0.19 eV too low on average. The difference between two contacts on one crystal was 0.22 eV off, which is worse than the 0.17 eV of predicting none, though the difference between two semiconductors under one metal did beat that. These compounds, the ordered alloys and interface energies are unchecked. So these values are this method's, and aren't known to be a real contact's.", "properties": {}}, "notes": ["arsenic's chemical potential is against its layers as r²SCAN relaxed them, which lie much further apart than in grey arsenic", "every interface is clean and at 0 K; the search lets the outer 3 to 4 Å of each crystal mix, which for a reactive metal can take up most or all of the contact, as that may be only 11 Å thick", "the search is short and can miss the lowest arrangement, and the barriers have no image lowering or band bending", "the k-mesh is shifted to leave out the zone's centre, so states at a band's very edge aren't sampled; a negative barrier means that the Fermi level lies in the band, and its size is rough", "VASP supplied the band edges' small steps from the k-mesh to the true extrema, and the spin–orbit shift", "the two mixed elements' chemical potentials differ as the energies of formation of InAs and GaAs do, or as nearly as the contact allows", "InGaAs₂ is an ordered crystal, which stands for the alloy with equal parts"], "caution": "Some of these results are doubtful; see the notes after them.", "electron_barrier_eV": -0.22, "hole_barrier_eV": 0.74, "hse06_band_gap_eV": 0.52, "interface_energy_J_per_m2": 0.29, "interface_energy_with_no_reservoir_J_per_m2": 0.71, "values_are": "means over the cells", "cells_without_a_result": 0, "barrier_standard_error_eV": 0.07, "barrier_standard_error_is": "from the 0.14 eV by which such a contact's cells usually scatter", "chemical_potentials_against_the_elements_eV": {"In": -0.36, "Ga": -0.49, "As": -0.36, "Zr": -0.41, "Cu": -0.08}, "cells": [{"contact_face": "(111)", "contact_strains_percent": [3.3, -0.6], "area_angstrom2": 103.5, "formula": "As55Cu75Ga24In24Zr22", "electron_barrier_eV": -0.17, "hole_barrier_eV": 0.69, "interface_energy_J_per_m2": 0.22, "k_mesh": [4, 2, 1], "largest_force_eV_per_angstrom": 0.056, "relaxation_settled": true, "thickest_mixed_layer_angstrom": 2.3, "contact_atoms": 97, "contact_atoms_over_3.6_angstrom_from_the_semiconductors": 56, "structure_from_the_learned_potential": {"lattice_angstrom": [[-8.308, 0.0, 0.0], [-4.154, -12.462, 0.0], [0.865, 1.213, 37.98]], "species": ["Cu", "Cu", "Cu", "Cu", "Cu", "Cu", "Cu", "Cu", "Cu", "Cu", "Cu", "Cu", "Cu", "Cu", "Cu", "Cu", "Cu", "Cu", "Cu", "Cu", "Cu", "Cu", "Cu", "Cu", "As", "Cu", "Zr", "Zr", "Zr", "Zr", "As", "As", "As", "As", "As", "As", "Zr", "In", "Zr", "In", "In", "In", "In", "In", "As", "As", "As", "As", "As", "As", "Ga", "Ga", "Ga", "Ga", "Ga", "Ga", "As", "As", "As", "As", "As", "As", "In", "In", "In", "In", "In", "In", "As", "As", "As", "As", "As", "As", "Ga", "Ga", "Ga", "Ga", "Ga", "Ga", "As", "As", "As", "As", "As", "As", "In", "In", "In", "In", "In", "In", "As", "As", "As", "As", "As", "As", "Ga", "Ga", "Ga", "Ga", "Ga", "Ga", "As", "As", "As", "As", "As", "As", "In", "In", "In", "In", "In", "In", "As", "As", "As", "As", "As", "As", "Ga", "Ga", "Ga", "Ga", "Ga", "Zr", "As", "As", "Ga", "As", "As", "Zr", "As", "As", "Zr", "Zr", "Zr", "Zr", "Cu", "Cu", "Cu", "Cu", "Cu", "Cu", "Cu", "Cu", "Cu", "Cu", "Cu", "Cu", "Cu", "Cu", "Cu", "Cu", "Cu", "Cu", "Cu", "Cu", "Cu", "Cu", "Cu", "Cu", "Cu", "Zr", "Zr", "Zr", "Zr", "Zr", "Cu", "Cu", "Cu", "Cu", "Cu", "Cu", "Cu", "Cu", "Cu", "Cu", "Cu", "Cu", "Cu", "Cu", "Cu", "Cu", "Cu", "Cu", "Cu", "Cu", "Cu", "Cu", "Cu", "Cu", "Cu", "Zr", "Zr", "Zr", "Zr", "Zr"], "cartesian_positions_angstrom": [[-5.057, -8.656, -16.016], [-7.088, -4.917, -15.879], [-0.83, -1.134, -15.83], [-9.134, -3.623, -15.84], [-7.191, -9.883, -15.861], [-5.04, -11.163, -15.855], [-2.944, -2.378, -15.792], [-4.972, -3.676, -15.79], [-9.216, -6.123, -15.816], [-2.99, -7.395, -15.729], [-5.034, -1.177, -15.678], [-4.996, -6.155, -15.734], [-9.212, -8.625, -15.749], [-11.266, -12.383, -15.625], [-9.192, -11.128, -15.567], [-7.002, -2.545, -14.716], [-7.047, -7.272, -14.733], [-7.078, -12.436, -14.621], [-2.875, -4.772, -14.622], [-11.324, -9.844, -14.579], [-4.667, -7.888, -13.909], [-8.466, -4.853, -13.888], [-5.887, -10.051, -13.836], [-4.336, -2.613, -13.689], [-4.541, -12.116, -13.52], [-8.11, -9.093, -13.56], [-1.36, -2.288, -13.351], [-10.417, -7.148, -13.075], [-6.053, -0.22, -13.045], [-5.492, -5.214, -13.074], [-9.998, -9.926, -12.47], [-7.794, -6.698, -12.522], [-6.989, -2.84, -12.367], [-3.485, -0.752, -12.368], [-2.932, -4.451, -12.19], [-4.564, -7.465, -11.658], [-4.211, -10.021, -11.689], [-7.186, -10.601, -11.461], [-8.569, -4.608, -11.113], [-2.13, -2.108, -10.357], [-6.268, -1.505, -10.094], [-10.649, -6.569, -10.122], [-5.928, -5.568, -10.057], [-10.333, -11.094, -9.889], [-4.416, -10.382, -8.915], [-8.37, -2.112, -8.644], [-8.285, -6.148, -8.724], [-8.076, -10.462, -8.805], [-4.141, -2.138, -8.685], [-4.136, -6.216, -8.323], [-8.322, -8.382, -7.4], [-8.291, -4.149, -7.24], [-4.209, -8.451, -7.284], [-4.096, -4.083, -7.146], [-4.085, -0.03, -7.319], [-0.044, 0.056, -7.349], [-10.39, -8.335, -5.983], [-2.019, -4.139, -5.869], [-6.285, -8.331, -5.947], [-6.218, -4.145, -5.897], [-6.224, 0.013, -5.992], [-2.06, 0.004, -5.917], [-10.385, -10.385, -4.323], [-2.077, -6.231, -4.323], [-6.231, -10.385, -4.323], [-6.231, -6.231, -4.323], [-6.231, -2.077, -4.323], [-2.077, -2.077, -4.323], [-8.308, -10.385, -2.726], [-8.308, -6.231, -2.726], [-4.154, -10.385, -2.726], [-4.154, -6.231, -2.726], [-4.154, -2.077, -2.726], [-8.308, -2.077, -2.726], [-8.308, -8.308, -1.363], [-8.308, -4.154, -1.363], [-4.154, -8.308, -1.363], [-4.154, -4.154, -1.363], [-4.154, 0.0, -1.363], [0.0, 0.0, -1.363], [-10.385, -8.308, 0.0], [-2.077, -4.154, 0.0], [-6.231, -8.308, 0.0], [-6.231, -4.154, 0.0], [-6.231, 0.0, 0.0], [-2.077, 0.0, 0.0], [-10.385, -10.385, 1.597], [-2.077, -6.231, 1.597], [-6.231, -10.385, 1.597], [-6.231, -6.231, 1.597], [-6.231, -2.077, 1.597], [-2.077, -2.077, 1.597], [-8.308, -10.385, 3.195], [-8.308, -6.231, 3.195], [-4.154, -10.385, 3.195], [-4.154, -6.231, 3.195], [-4.154, -2.077, 3.195], [-8.308, -2.077, 3.195], [-8.308, -8.308, 4.557], [-8.308, -4.154, 4.557], [-4.154, -8.308, 4.557], [-4.154, -4.154, 4.557], [-4.154, 0.0, 4.557], [0.0, 0.0, 4.557], [-10.338, -8.26, 5.954], [-2.026, -4.194, 5.94], [-6.281, -8.308, 5.949], [-6.266, -4.194, 5.935], [-6.234, 0.02, 5.908], [-2.081, -0.003, 5.93], [-6.34, -2.071, 7.445], [-1.932, -2.101, 7.479], [-10.316, -10.364, 7.49], [-6.466, -10.4, 7.526], [-10.109, -6.21, 7.62], [-6.207, -6.251, 7.587], [-4.153, -2.241, 8.817], [-4.233, -10.288, 8.85], [-4.003, -6.313, 9.018], [-8.276, -2.082, 9.304], [-8.446, -10.385, 9.391], [-8.139, -6.244, 9.486], [-4.447, -4.235, 10.199], [-4.37, -0.326, 10.206], [-4.476, -12.246, 10.222], [-4.258, -8.367, 10.381], [-7.188, -4.17, 10.71], [-7.655, -8.353, 11.272], [-2.413, -0.361, 11.688], [-2.381, -3.863, 12.102], [-6.172, -10.477, 12.141], [-10.157, -8.308, 12.144], [-5.845, -1.368, 12.18], [-8.552, -1.914, 12.255], [-11.711, -11.232, 12.258], [-6.114, -6.391, 12.368], [-8.948, -11.182, 12.602], [-8.89, -5.817, 12.698], [-5.048, -3.866, 12.858], [-4.494, -8.567, 13.064], [-6.806, -12.444, 14.155], [-6.934, -0.066, 14.228], [-8.904, -8.709, 14.241], [-2.704, -2.423, 14.223], [-4.756, -11.131, 14.303], [-2.774, -4.885, 14.332], [-8.944, -3.648, 14.36], [-4.754, -1.178, 14.337], [-2.515, -7.262, 14.367], [-6.859, -9.885, 14.374], [-6.901, -7.457, 14.402], [-6.942, -4.964, 14.444], [-6.852, -2.507, 14.424], [-10.874, -10.044, 14.416], [-4.749, -6.217, 14.468], [-8.904, -11.215, 15.68], [-0.623, -1.201, 15.714], [-8.928, -6.143, 15.771], [-4.792, -3.69, 15.786], [-4.828, -8.692, 15.889], [-6.19, -1.145, 16.275], [-6.199, -11.247, 16.216], [-10.352, -8.673, 16.262], [-6.223, -6.208, 16.34], [-2.052, -3.659, 16.271], [-3.397, -6.176, 16.772], [-7.575, -3.684, 16.789], [-3.386, -1.206, 16.696], [-11.71, -11.198, 16.76], [-7.61, -8.685, 16.775], [-3.444, -3.687, 18.21], [-7.593, -1.195, 18.226], [-7.615, -11.181, 18.213], [-3.451, -8.702, 18.22], [-7.626, -6.186, 18.255], [-5.502, -4.924, 18.246], [-1.34, -2.432, 18.236], [-9.636, -12.4, 18.257], [-5.515, -9.946, 18.172], [-9.671, -7.427, 18.243], [-5.483, -2.447, 18.213], [-5.504, -12.432, 18.217], [-9.66, -9.942, 18.261], [-5.505, -7.456, 18.246], [-9.655, -4.939, 18.242], [-3.433, -6.18, 19.713], [-7.576, -3.662, 19.704], [-3.407, -1.199, 19.698], [-11.754, -11.17, 19.721], [-7.61, -8.668, 19.706], [-4.799, -3.692, 20.177], [-0.691, -1.175, 20.176], [-9.02, -11.144, 20.269], [-4.898, -8.763, 20.135], [-9.049, -6.201, 20.21], [-10.375, -8.686, 20.663], [-6.248, -6.175, 20.608], [-2.057, -3.685, 20.652], [-6.169, -1.195, 20.624], [-6.271, -11.163, 20.641]]}, "structure_relaxed_in_r2scan": {"lattice_angstrom": [[-8.308, 0.0, 0.0], [-4.154, -12.462, 0.0], [0.874, 1.22, 37.969]], "species": ["Cu", "Cu", "Cu", "Cu", "Cu", "Cu", "Cu", "Cu", "Cu", "Cu", "Cu", "Cu", "Cu", "Cu", "Cu", "Cu", "Cu", "Cu", "Cu", "Cu", "Cu", "Cu", "Cu", "Cu", "As", "Cu", "Zr", "Zr", "Zr", "Zr", "As", "As", "As", "As", "As", "As", "Zr", "In", "Zr", "In", "In", "In", "In", "In", "As", "As", "As", "As", "As", "As", "Ga", "Ga", "Ga", "Ga", "Ga", "Ga", "As", "As", "As", "As", "As", "As", "In", "In", "In", "In", "In", "In", "As", "As", "As", "As", "As", "As", "Ga", "Ga", "Ga", "Ga", "Ga", "Ga", "As", "As", "As", "As", "As", "As", "In", "In", "In", "In", "In", "In", "As", "As", "As", "As", "As", "As", "Ga", "Ga", "Ga", "Ga", "Ga", "Ga", "As", "As", "As", "As", "As", "As", "In", "In", "In", "In", "In", "In", "As", "As", "As", "As", "As", "As", "Ga", "Ga", "Ga", "Ga", "Ga", "Zr", "As", "As", "Ga", "As", "As", "Zr", "As", "As", "Zr", "Zr", "Zr", "Zr", "Cu", "Cu", "Cu", "Cu", "Cu", "Cu", "Cu", "Cu", "Cu", "Cu", "Cu", "Cu", "Cu", "Cu", "Cu", "Cu", "Cu", "Cu", "Cu", "Cu", "Cu", "Cu", "Cu", "Cu", "Cu", "Zr", "Zr", "Zr", "Zr", "Zr", "Cu", "Cu", "Cu", "Cu", "Cu", "Cu", "Cu", "Cu", "Cu", "Cu", "Cu", "Cu", "Cu", "Cu", "Cu", "Cu", "Cu", "Cu", "Cu", "Cu", "Cu", "Cu", "Cu", "Cu", "Cu", "Zr", "Zr", "Zr", "Zr", "Zr"], "cartesian_positions_angstrom": [[-5.034, -8.677, -16.036], [-7.07, -4.928, -15.841], [-0.813, -1.148, -15.863], [-9.12, -3.645, -15.83], [-7.186, -9.886, -15.886], [-5.029, -11.183, -15.872], [-2.932, -2.383, -15.793], [-4.96, -3.676, -15.772], [-9.195, -6.136, -15.825], [-2.987, -7.402, -15.722], [-5.017, -1.178, -15.678], [-4.987, -6.173, -15.723], [-9.211, -8.633, -15.744], [-11.26, -12.379, -15.66], [-9.185, -11.123, -15.585], [-6.995, -2.527, -14.718], [-7.031, -7.305, -14.736], [-7.088, -12.409, -14.628], [-2.843, -4.79, -14.638], [-11.316, -9.87, -14.595], [-4.662, -7.928, -13.914], [-8.492, -4.868, -13.873], [-5.894, -10.062, -13.872], [-4.336, -2.624, -13.659], [-4.576, -12.108, -13.487], [-8.112, -9.126, -13.584], [-1.388, -2.263, -13.392], [-10.401, -7.154, -13.108], [-6.06, -0.2, -13.125], [-5.489, -5.197, -13.118], [-9.991, -9.938, -12.456], [-7.778, -6.727, -12.523], [-7.047, -2.831, -12.381], [-3.51, -0.745, -12.363], [-2.948, -4.445, -12.197], [-4.57, -7.457, -11.674], [-4.206, -10.023, -11.712], [-7.166, -10.618, -11.469], [-8.595, -4.625, -11.149], [-2.11, -2.128, -10.353], [-6.249, -1.48, -10.147], [-10.622, -6.614, -10.141], [-5.928, -5.52, -10.076], [-10.324, -11.054, -9.856], [-4.431, -10.382, -8.894], [-8.345, -2.078, -8.639], [-8.274, -6.137, -8.705], [-8.05, -10.434, -8.781], [-4.141, -2.126, -8.671], [-4.134, -6.216, -8.347], [-8.354, -8.362, -7.396], [-8.285, -4.134, -7.255], [-4.228, -8.44, -7.289], [-4.095, -4.085, -7.161], [-4.092, -0.01, -7.318], [-0.042, 0.061, -7.348], [-10.412, -8.33, -5.961], [-2.02, -4.137, -5.868], [-6.305, -8.322, -5.94], [-6.214, -4.143, -5.888], [-6.228, 0.012, -5.974], [-2.059, 0.004, -5.907], [-10.385, -10.385, -4.323], [-2.077, -6.231, -4.323], [-6.231, -10.385, -4.323], [-6.231, -6.231, -4.323], [-6.231, -2.077, -4.323], [-2.077, -2.077, -4.323], [-8.308, -10.385, -2.726], [-8.308, -6.231, -2.726], [-4.154, -10.385, -2.726], [-4.154, -6.231, -2.726], [-4.154, -2.077, -2.726], [-8.308, -2.077, -2.726], [-8.308, -8.308, -1.363], [-8.308, -4.154, -1.363], [-4.154, -8.308, -1.363], [-4.154, -4.154, -1.363], [-4.154, 0.0, -1.363], [0.0, 0.0, -1.363], [-10.385, -8.308, 0.0], [-2.077, -4.154, 0.0], [-6.231, -8.308, 0.0], [-6.231, -4.154, 0.0], [-6.231, 0.0, 0.0], [-2.077, 0.0, 0.0], [-10.385, -10.385, 1.597], [-2.077, -6.231, 1.597], [-6.231, -10.385, 1.597], [-6.231, -6.231, 1.597], [-6.231, -2.077, 1.597], [-2.077, -2.077, 1.597], [-8.308, -10.385, 3.195], [-8.308, -6.231, 3.195], [-4.154, -10.385, 3.195], [-4.154, -6.231, 3.195], [-4.154, -2.077, 3.195], [-8.308, -2.077, 3.195], [-8.308, -8.308, 4.557], [-8.308, -4.154, 4.557], [-4.154, -8.308, 4.557], [-4.154, -4.154, 4.557], [-4.154, 0.0, 4.557], [0.0, 0.0, 4.557], [-10.338, -8.256, 5.952], [-2.031, -4.188, 5.932], [-6.275, -8.31, 5.932], [-6.264, -4.191, 5.925], [-6.233, 0.031, 5.9], [-2.083, 0.001, 5.915], [-6.341, -2.063, 7.447], [-1.946, -2.089, 7.49], [-10.292, -10.361, 7.515], [-6.471, -10.401, 7.528], [-10.09, -6.2, 7.634], [-6.219, -6.255, 7.585], [-4.162, -2.232, 8.823], [-4.23, -10.276, 8.829], [-4.003, -6.285, 8.994], [-8.288, -2.035, 9.28], [-8.42, -10.362, 9.399], [-8.13, -6.235, 9.473], [-4.457, -4.226, 10.216], [-4.387, -0.304, 10.21], [-4.48, -12.215, 10.237], [-4.324, -8.336, 10.351], [-7.246, -4.125, 10.726], [-7.68, -8.366, 11.336], [-2.443, -0.385, 11.703], [-2.363, -3.849, 12.136], [-6.228, -10.5, 12.105], [-10.17, -8.347, 12.173], [-5.893, -1.406, 12.183], [-8.598, -1.938, 12.313], [-11.71, -11.196, 12.258], [-6.12, -6.368, 12.369], [-8.974, -11.159, 12.66], [-8.876, -5.814, 12.715], [-5.074, -3.877, 12.858], [-4.536, -8.587, 13.027], [-6.806, -12.454, 14.155], [-6.961, -0.069, 14.214], [-8.893, -8.686, 14.258], [-2.718, -2.434, 14.244], [-4.765, -11.143, 14.288], [-2.792, -4.898, 14.335], [-8.943, -3.68, 14.394], [-4.766, -1.176, 14.319], [-2.535, -7.281, 14.364], [-6.866, -9.894, 14.36], [-6.897, -7.454, 14.41], [-6.936, -4.969, 14.475], [-6.862, -2.522, 14.442], [-10.892, -10.028, 14.429], [-4.75, -6.238, 14.471], [-8.904, -11.224, 15.652], [-0.632, -1.2, 15.674], [-8.935, -6.166, 15.761], [-4.793, -3.692, 15.782], [-4.811, -8.704, 15.852], [-6.199, -1.144, 16.259], [-6.2, -11.252, 16.199], [-10.34, -8.668, 16.262], [-6.214, -6.211, 16.343], [-2.07, -3.668, 16.27], [-3.39, -6.165, 16.794], [-7.582, -3.688, 16.819], [-3.398, -1.203, 16.71], [-11.713, -11.212, 16.787], [-7.61, -8.678, 16.791], [-3.444, -3.685, 18.213], [-7.598, -1.201, 18.213], [-7.614, -11.178, 18.189], [-3.448, -8.705, 18.198], [-7.624, -6.188, 18.25], [-5.494, -4.919, 18.24], [-1.345, -2.43, 18.223], [-9.633, -12.407, 18.241], [-5.511, -9.949, 18.149], [-9.663, -7.43, 18.23], [-5.485, -2.446, 18.209], [-5.505, -12.435, 18.211], [-9.658, -9.948, 18.255], [-5.494, -7.458, 18.234], [-9.651, -4.94, 18.244], [-3.408, -6.161, 19.72], [-7.553, -3.669, 19.732], [-3.401, -1.201, 19.724], [-11.733, -11.176, 19.725], [-7.597, -8.682, 19.707], [-4.786, -3.696, 20.188], [-0.688, -1.195, 20.171], [-9.006, -11.16, 20.249], [-4.89, -8.773, 20.115], [-9.041, -6.207, 20.209], [-10.356, -8.676, 20.618], [-6.21, -6.181, 20.58], [-2.038, -3.69, 20.627], [-6.168, -1.199, 20.6], [-6.259, -11.175, 20.604]]}}, {"contact_face": "(111)", "contact_strains_percent": [3.3, -0.6], "area_angstrom2": 103.5, "formula": "As53Cu75Ga24In24Zr24", "electron_barrier_eV": -0.21, "hole_barrier_eV": 0.73, "interface_energy_J_per_m2": 0.15, "rough_electron_barriers_at_the_semiconductors_upper_and_lower_faces_from_the_field_in_its_middle_eV": [-0.36, -0.06], "k_mesh": [4, 2, 1], "largest_force_eV_per_angstrom": 0.069, "relaxation_settled": true, "thickest_mixed_layer_angstrom": 3.3, "contact_atoms": 99, "contact_atoms_over_3.6_angstrom_from_the_semiconductors": 57, "structure_from_the_learned_potential": {"lattice_angstrom": [[0.0, 8.308, 0.0], [-12.462, -4.154, 0.0], [-1.89, -2.84, 38.396]], "species": ["Cu", "Cu", "Cu", "Cu", "Cu", "Cu", "Cu", "Cu", "Cu", "Cu", "Cu", "Cu", "Cu", "Cu", "Cu", "Cu", "Cu", "Cu", "Cu", "Cu", "Cu", "Cu", "Cu", "Cu", "As", "Zr", "Zr", "Zr", "Zr", "Zr", "As", "As", "As", "As", "Cu", "As", "Zr", "In", "In", "In", "In", "In", "In", "Zr", "As", "As", "As", "As", "As", "As", "Ga", "Ga", "Ga", "Ga", "Ga", "Ga", "As", "As", "As", "As", "As", "As", "In", "In", "In", "In", "In", "In", "As", "As", "As", "As", "As", "As", "Ga", "Ga", "Ga", "Ga", "Ga", "Ga", "As", "As", "As", "As", "As", "As", "In", "In", "In", "In", "In", "In", "As", "As", "As", "As", "As", "As", "Ga", "Ga", "Ga", "Ga", "Ga", "Ga", "As", "As", "As", "As", "As", "As", "In", "In", "In", "In", "In", "In", "As", "As", "As", "As", "As", "As", "Ga", "Ga", "Ga", "Ga", "Ga", "Ga", "Zr", "Zr", "As", "As", "As", "As", "As", "Zr", "Zr", "Zr", "Zr", "Zr", "Cu", "Cu", "Cu", "Cu", "Cu", "Cu", "Cu", "Cu", "Cu", "Cu", "Cu", "Cu", "Cu", "Cu", "Cu", "Cu", "Cu", "Cu", "Cu", "Cu", "Cu", "Cu", "Cu", "Cu", "Cu", "Zr", "Zr", "Zr", "Zr", "Zr", "Cu", "Cu", "Cu", "Cu", "Cu", "Cu", "Cu", "Cu", "Cu", "Cu", "Cu", "Cu", "Cu", "Cu", "Cu", "Cu", "Cu", "Cu", "Cu", "Cu", "Cu", "Cu", "Cu", "Cu", "Cu", "Zr", "Zr", "Zr", "Zr", "Zr"], "cartesian_positions_angstrom": [[-1.848, 3.902, -15.934], [-3.12, 5.913, -15.891], [-8.037, 1.715, -15.846], [-0.569, 5.937, -15.908], [-6.812, 3.85, -15.868], [-9.345, -0.324, -15.86], [-10.523, 1.753, -15.796], [-8.101, -2.422, -15.896], [-10.622, -2.418, -15.891], [-5.601, 5.925, -15.817], [-5.547, 1.74, -15.829], [-3.133, 1.77, -15.834], [-4.348, -0.318, -15.835], [-0.616, 1.76, -15.745], [-11.777, 3.85, -15.666], [-4.448, 3.855, -14.684], [-11.893, -0.315, -14.691], [-9.204, 3.684, -14.572], [-2.03, -0.265, -14.519], [-6.892, -0.383, -14.6], [-1.826, 5.525, -14.002], [-9.127, 1.02, -13.846], [-6.864, 5.376, -13.883], [-4.216, 0.954, -13.738], [0.091, 0.812, -13.458], [-9.539, -1.844, -13.512], [-2.146, 2.865, -13.474], [-6.678, 2.456, -13.411], [-4.288, 6.39, -13.252], [-11.654, 2.103, -13.281], [-8.287, 4.319, -12.285], [-4.56, 3.78, -12.165], [-6.024, 0.001, -12.348], [-10.084, 0.197, -11.844], [-10.654, 4.368, -11.912], [-1.181, 5.057, -11.847], [-12.264, -1.388, -11.553], [-2.509, 0.628, -11.638], [-6.351, 5.937, -10.727], [-10.477, 2.42, -10.258], [-6.212, 2.014, -10.364], [-2.086, 6.788, -9.976], [-10.223, -2.431, -9.868], [-2.641, 3.541, -10.164], [-4.114, 1.835, -8.737], [-0.357, 2.311, -8.832], [-4.292, 5.945, -8.806], [-8.323, 2.132, -8.732], [-8.066, -2.046, -8.597], [0.019, 6.352, -8.519], [-8.301, 0.079, -7.306], [-8.255, 4.148, -7.275], [-4.152, -0.209, -7.31], [-4.176, 3.962, -7.275], [-0.048, 0.162, -7.299], [-12.49, 0.059, -7.26], [-10.384, 0.003, -5.946], [-10.382, 4.207, -5.964], [-6.224, -0.012, -5.944], [-6.216, 4.126, -5.904], [-2.098, 0.002, -5.932], [-2.102, 4.147, -5.912], [-10.385, -2.077, -4.323], [-10.385, 2.077, -4.323], [-6.231, 6.231, -4.323], [-6.231, 2.077, -4.323], [-2.077, 6.231, -4.323], [-2.077, 2.077, -4.323], [-8.308, -2.077, -2.726], [-8.308, 2.077, -2.726], [-4.154, 6.231, -2.726], [-4.154, 2.077, -2.726], [0.0, 6.231, -2.726], [-12.462, -2.077, -2.726], [-8.308, 0.0, -1.363], [-8.308, 4.154, -1.363], [-4.154, 0.0, -1.363], [-4.154, 4.154, -1.363], [0.0, 0.0, -1.363], [-12.462, 0.0, -1.363], [-10.385, 0.0, 0.0], [-10.385, 4.154, 0.0], [-6.231, 0.0, 0.0], [-6.231, 4.154, 0.0], [-2.077, 0.0, 0.0], [-2.077, 4.154, 0.0], [-10.385, -2.077, 1.597], [-10.385, 2.077, 1.597], [-6.231, 6.231, 1.597], [-6.231, 2.077, 1.597], [-2.077, 6.231, 1.597], [-2.077, 2.077, 1.597], [-8.308, -2.077, 3.195], [-8.308, 2.077, 3.195], [-4.154, 6.231, 3.195], [-4.154, 2.077, 3.195], [0.0, 6.231, 3.195], [-12.462, -2.077, 3.195], [-8.308, 0.0, 4.557], [-8.308, 4.154, 4.557], [-4.154, 0.0, 4.557], [-4.154, 4.154, 4.557], [0.0, 0.0, 4.557], [-12.462, 0.0, 4.557], [-10.377, -0.008, 5.945], [-10.386, 4.114, 5.945], [-6.231, 0.092, 5.906], [-6.231, 4.138, 5.943], [-2.086, -0.008, 5.944], [-2.076, 4.115, 5.947], [-6.235, -2.004, 7.382], [-10.421, -2.102, 7.506], [-2.055, 6.207, 7.506], [-1.961, 2.046, 7.569], [-10.51, 2.047, 7.568], [-6.235, 2.094, 7.61], [-4.228, 6.221, 9.05], [-8.245, -2.088, 9.044], [-4.095, 2.069, 9.23], [-8.375, 2.066, 9.227], [-0.104, 6.147, 9.228], [-12.366, -2.161, 9.231], [-7.529, 4.296, 10.399], [-4.933, 4.292, 10.403], [-4.089, -0.176, 10.555], [-8.368, -0.176, 10.551], [-12.036, 4.049, 10.592], [-0.42, 4.052, 10.596], [-3.661, 2.22, 12.011], [-8.778, 2.213, 12.014], [-6.219, 1.115, 12.555], [-3.542, 5.015, 12.604], [-8.904, 5.009, 12.599], [-11.132, 1.012, 12.639], [-1.314, 1.012, 12.65], [-6.216, 3.919, 13.036], [-11.375, 3.819, 13.286], [-1.069, 3.821, 13.291], [-3.701, -0.598, 13.331], [-8.737, -0.604, 13.327], [-6.218, -0.483, 14.61], [-7.472, 1.65, 14.648], [-4.966, 1.655, 14.647], [-3.729, 3.691, 14.686], [-8.708, 3.687, 14.677], [-1.296, 7.857, 14.762], [-11.142, -0.455, 14.746], [-7.439, 5.75, 14.73], [-2.535, 1.636, 14.755], [-9.905, 1.631, 14.75], [-4.998, 5.751, 14.739], [-0.026, 1.712, 14.788], [-12.417, 1.712, 14.784], [-2.394, 5.737, 14.812], [-10.052, -2.576, 14.802], [-6.222, 3.684, 16.075], [-1.24, 3.714, 16.208], [-11.209, 3.711, 16.198], [-3.728, -0.448, 16.195], [-8.713, -0.45, 16.187], [-3.732, 5.097, 16.678], [-1.266, 0.988, 16.704], [-8.707, 5.1, 16.661], [-6.215, 0.953, 16.605], [-11.184, 0.972, 16.692], [-8.694, 2.345, 17.107], [-6.217, -1.811, 17.087], [-1.228, 6.51, 17.169], [-11.211, -1.795, 17.159], [-3.747, 2.35, 17.116], [-6.221, 2.369, 18.563], [-3.735, 6.521, 18.618], [-11.195, 2.374, 18.624], [-8.704, -1.788, 18.601], [-1.242, 2.39, 18.652], [-7.452, 4.422, 18.598], [-4.965, 0.266, 18.6], [-12.446, -3.874, 18.622], [-9.936, 0.274, 18.638], [-2.473, 4.431, 18.649], [-4.991, 4.423, 18.626], [-2.506, 0.279, 18.65], [-9.968, 4.426, 18.614], [-7.472, 0.263, 18.587], [0.007, 4.433, 18.636], [-8.729, 2.353, 20.086], [-6.22, -1.81, 20.088], [-1.254, 6.513, 20.133], [-11.206, -1.795, 20.127], [-3.733, 2.371, 20.082], [-6.252, 3.761, 20.548], [-3.739, -0.416, 20.584], [-11.219, 3.777, 20.548], [-8.693, -0.404, 20.562], [-1.2, 3.838, 20.608], [-11.201, 0.986, 21.055], [-8.708, 5.138, 21.026], [-3.736, 5.147, 21.049], [-1.236, 0.999, 21.028], [-6.237, 1.001, 20.989]]}, "structure_relaxed_in_r2scan": {"lattice_angstrom": [[0.0, 8.308, 0.0], [-12.462, -4.154, 0.0], [-1.915, -2.863, 38.393]], "species": ["Cu", "Cu", "Cu", "Cu", "Cu", "Cu", "Cu", "Cu", "Cu", "Cu", "Cu", "Cu", "Cu", "Cu", "Cu", "Cu", "Cu", "Cu", "Cu", "Cu", "Cu", "Cu", "Cu", "Cu", "As", "Zr", "Zr", "Zr", "Zr", "Zr", "As", "As", "As", "As", "Cu", "As", "Zr", "In", "In", "In", "In", "In", "In", "Zr", "As", "As", "As", "As", "As", "As", "Ga", "Ga", "Ga", "Ga", "Ga", "Ga", "As", "As", "As", "As", "As", "As", "In", "In", "In", "In", "In", "In", "As", "As", "As", "As", "As", "As", "Ga", "Ga", "Ga", "Ga", "Ga", "Ga", "As", "As", "As", "As", "As", "As", "In", "In", "In", "In", "In", "In", "As", "As", "As", "As", "As", "As", "Ga", "Ga", "Ga", "Ga", "Ga", "Ga", "As", "As", "As", "As", "As", "As", "In", "In", "In", "In", "In", "In", "As", "As", "As", "As", "As", "As", "Ga", "Ga", "Ga", "Ga", "Ga", "Ga", "Zr", "Zr", "As", "As", "As", "As", "As", "Zr", "Zr", "Zr", "Zr", "Zr", "Cu", "Cu", "Cu", "Cu", "Cu", "Cu", "Cu", "Cu", "Cu", "Cu", "Cu", "Cu", "Cu", "Cu", "Cu", "Cu", "Cu", "Cu", "Cu", "Cu", "Cu", "Cu", "Cu", "Cu", "Cu", "Zr", "Zr", "Zr", "Zr", "Zr", "Cu", "Cu", "Cu", "Cu", "Cu", "Cu", "Cu", "Cu", "Cu", "Cu", "Cu", "Cu", "Cu", "Cu", "Cu", "Cu", "Cu", "Cu", "Cu", "Cu", "Cu", "Cu", "Cu", "Cu", "Cu", "Zr", "Zr", "Zr", "Zr", "Zr"], "cartesian_positions_angstrom": [[-1.8, 3.895, -15.963], [-3.067, 5.907, -15.911], [-7.992, 1.7, -15.862], [-0.536, 5.934, -15.891], [-6.77, 3.851, -15.892], [-9.325, -0.34, -15.858], [-10.472, 1.72, -15.805], [-8.073, -2.432, -15.883], [-10.601, -2.444, -15.987], [-5.578, 5.912, -15.83], [-5.501, 1.727, -15.854], [-3.106, 1.76, -15.869], [-4.311, -0.327, -15.836], [-0.596, 1.704, -15.839], [-11.708, 3.813, -15.589], [-4.366, 3.861, -14.695], [-11.905, -0.418, -14.695], [-9.167, 3.62, -14.547], [-2.014, -0.275, -14.54], [-6.854, -0.392, -14.57], [-1.826, 5.482, -13.987], [-9.002, 0.97, -13.829], [-6.829, 5.378, -13.851], [-4.184, 0.988, -13.731], [0.13, 0.803, -13.533], [-9.59, -1.898, -13.571], [-2.033, 2.775, -13.53], [-6.601, 2.495, -13.492], [-4.297, 6.441, -13.379], [-11.541, 1.858, -13.268], [-8.258, 4.274, -12.278], [-4.422, 3.829, -12.186], [-5.989, 0.086, -12.299], [-9.883, 0.086, -11.781], [-10.65, 4.264, -11.979], [-1.118, 4.944, -11.864], [-12.146, -1.45, -11.616], [-2.456, 0.516, -11.695], [-6.279, 5.999, -10.733], [-10.513, 2.363, -10.276], [-6.247, 2.103, -10.374], [-2.152, 6.647, -10.028], [-10.17, -2.486, -9.919], [-2.416, 3.3, -10.206], [-4.175, 1.931, -8.715], [-0.323, 2.259, -8.795], [-4.328, 6.065, -8.703], [-8.358, 2.111, -8.72], [-8.042, -2.078, -8.595], [-0.024, 6.344, -8.529], [-8.327, 0.044, -7.314], [-8.266, 4.134, -7.272], [-4.212, -0.124, -7.307], [-4.202, 4.021, -7.291], [-0.046, 0.158, -7.3], [-12.517, 0.067, -7.27], [-10.409, 0.002, -5.939], [-10.389, 4.189, -5.946], [-6.264, 0.001, -5.916], [-6.23, 4.13, -5.886], [-2.118, 0.011, -5.932], [-2.123, 4.153, -5.905], [-10.385, -2.077, -4.323], [-10.385, 2.077, -4.323], [-6.231, 6.231, -4.323], [-6.231, 2.077, -4.323], [-2.077, 6.231, -4.323], [-2.077, 2.077, -4.323], [-8.308, -2.077, -2.726], [-8.308, 2.077, -2.726], [-4.154, 6.231, -2.726], [-4.154, 2.077, -2.726], [0.0, 6.231, -2.726], [-12.462, -2.077, -2.726], [-8.308, 0.0, -1.363], [-8.308, 4.154, -1.363], [-4.154, 0.0, -1.363], [-4.154, 4.154, -1.363], [0.0, 0.0, -1.363], [-12.462, 0.0, -1.363], [-10.385, 0.0, 0.0], [-10.385, 4.154, 0.0], [-6.231, 0.0, 0.0], [-6.231, 4.154, 0.0], [-2.077, 0.0, 0.0], [-2.077, 4.154, 0.0], [-10.385, -2.077, 1.597], [-10.385, 2.077, 1.597], [-6.231, 6.231, 1.597], [-6.231, 2.077, 1.597], [-2.077, 6.231, 1.597], [-2.077, 2.077, 1.597], [-8.308, -2.077, 3.195], [-8.308, 2.077, 3.195], [-4.154, 6.231, 3.195], [-4.154, 2.077, 3.195], [0.0, 6.231, 3.195], [-12.462, -2.077, 3.195], [-8.308, 0.0, 4.557], [-8.308, 4.154, 4.557], [-4.154, 0.0, 4.557], [-4.154, 4.154, 4.557], [0.0, 0.0, 4.557], [-12.462, 0.0, 4.557], [-10.377, 0.007, 5.945], [-10.386, 4.116, 5.929], [-6.231, 0.09, 5.896], [-6.231, 4.133, 5.929], [-2.086, 0.008, 5.945], [-2.076, 4.118, 5.929], [-6.23, -2.011, 7.384], [-10.413, -2.104, 7.498], [-2.047, 6.206, 7.499], [-1.982, 2.068, 7.588], [-10.479, 2.066, 7.589], [-6.231, 2.09, 7.609], [-4.214, 6.202, 9.034], [-8.246, -2.106, 9.032], [-4.116, 2.073, 9.216], [-8.345, 2.072, 9.217], [-0.087, 6.222, 9.22], [-12.373, -2.087, 9.218], [-7.539, 4.292, 10.437], [-4.921, 4.29, 10.435], [-4.024, -0.186, 10.531], [-8.432, -0.186, 10.53], [-12.024, 4.147, 10.593], [-0.43, 4.145, 10.594], [-3.676, 2.213, 12.02], [-8.77, 2.214, 12.025], [-6.224, 1.074, 12.561], [-3.537, 5.012, 12.598], [-8.918, 5.012, 12.591], [-11.131, 1.035, 12.669], [-1.32, 1.034, 12.674], [-6.22, 3.878, 13.103], [-11.372, 3.823, 13.288], [-1.08, 3.824, 13.29], [-3.694, -0.581, 13.337], [-8.74, -0.586, 13.335], [-6.218, -0.492, 14.618], [-7.482, 1.645, 14.645], [-4.966, 1.644, 14.643], [-3.757, 3.69, 14.637], [-8.692, 3.689, 14.632], [-1.3, 7.866, 14.784], [-11.148, -0.448, 14.758], [-7.438, 5.763, 14.734], [-2.541, 1.656, 14.758], [-9.912, 1.656, 14.758], [-5.004, 5.763, 14.75], [-0.023, 1.717, 14.793], [-12.432, 1.719, 14.792], [-2.398, 5.742, 14.809], [-10.054, -2.569, 14.807], [-6.227, 3.683, 16.094], [-1.227, 3.725, 16.189], [-11.221, 3.722, 16.182], [-3.725, -0.437, 16.179], [-8.73, -0.444, 16.175], [-3.728, 5.074, 16.652], [-1.273, 1.003, 16.704], [-8.707, 5.08, 16.639], [-6.225, 0.948, 16.585], [-11.193, 0.971, 16.691], [-8.693, 2.331, 17.111], [-6.221, -1.843, 17.122], [-1.233, 6.506, 17.203], [-11.214, -1.802, 17.192], [-3.761, 2.339, 17.112], [-6.226, 2.357, 18.55], [-3.744, 6.518, 18.571], [-11.188, 2.37, 18.615], [-8.708, -1.799, 18.576], [-1.256, 2.394, 18.654], [-7.455, 4.406, 18.592], [-4.973, 0.256, 18.569], [-12.446, -3.88, 18.618], [-9.937, 0.266, 18.63], [-2.475, 4.425, 18.64], [-4.99, 4.403, 18.604], [-2.511, 0.273, 18.637], [-9.961, 4.415, 18.597], [-7.474, 0.248, 18.566], [0.001, 4.426, 18.642], [-8.716, 2.33, 20.101], [-6.223, -1.832, 20.07], [-1.285, 6.481, 20.118], [-11.179, -1.826, 20.131], [-3.736, 2.353, 20.077], [-6.255, 3.75, 20.547], [-3.756, -0.434, 20.553], [-11.19, 3.772, 20.539], [-8.683, -0.426, 20.549], [-1.2, 3.848, 20.634], [-11.18, 0.934, 21.025], [-8.707, 5.104, 21.013], [-3.765, 5.107, 20.99], [-1.245, 0.988, 21.002], [-6.231, 0.975, 20.95]]}}, {"contact_face": "(100)", "contact_strains_percent": [-3.8, -3.8], "area_angstrom2": 86.3, "formula": "As45Cu79Ga20In20Zr22", "electron_barrier_eV": -0.34, "hole_barrier_eV": 0.85, "interface_energy_J_per_m2": 0.41, "rough_electron_barriers_at_the_semiconductors_upper_and_lower_faces_from_the_field_in_its_middle_eV": [-0.46, -0.21], "k_mesh": [4, 4, 1], "largest_force_eV_per_angstrom": 0.1, "relaxation_settled": true, "thickest_mixed_layer_angstrom": 1.8, "contact_atoms": 101, "contact_atoms_over_3.6_angstrom_from_the_semiconductors": 71, "structure_from_the_learned_potential": {"lattice_angstrom": [[4.154, 8.308, 0.0], [-8.308, 4.154, 0.0], [-2.744, 0.747, 40.499]], "species": ["Cu", "Cu", "Cu", "Cu", "Cu", "Cu", "Cu", "Cu", "Cu", "Cu", "Cu", "Cu", "Cu", "Cu", "Cu", "Cu", "Cu", "Cu", "Cu", "Cu", "Zr", "Zr", "As", "Zr", "Zr", "As", "As", "As", "As", "Zr", "In", "In", "In", "In", "In", "As", "As", "As", "As", "As", "Ga", "Ga", "Ga", "Ga", "Ga", "As", "As", "As", "As", "As", "In", "In", "In", "In", "In", "As", "As", "As", "As", "As", "Ga", "Ga", "Ga", "Ga", "Ga", "As", "As", "As", "As", "As", "In", "In", "In", "In", "In", "As", "As", "As", "As", "As", "Ga", "Ga", "Ga", "Ga", "Ga", "As", "As", "As", "As", "As", "In", "In", "In", "In", "In", "As", "As", "As", "As", "As", "Ga", "Ga", "Ga", "Ga", "Zr", "Ga", "As", "As", "As", "As", "As", "Cu", "Zr", "Zr", "Zr", "Zr", "Cu", "Cu", "Cu", "Cu", "Cu", "Cu", "Cu", "Cu", "Cu", "Cu", "Cu", "Cu", "Cu", "Cu", "Cu", "Cu", "Cu", "Cu", "Zr", "Zr", "Zr", "Zr", "Cu", "Cu", "Cu", "Cu", "Cu", "Cu", "Cu", "Cu", "Cu", "Cu", "Cu", "Cu", "Cu", "Cu", "Cu", "Cu", "Cu", "Cu", "Cu", "Cu", "Zr", "Zr", "Zr", "Zr", "Cu", "Cu", "Cu", "Cu", "Cu", "Cu", "Cu", "Cu", "Cu", "Cu", "Cu", "Cu", "Cu", "Cu", "Cu", "Cu", "Cu", "Cu", "Cu", "Cu", "Zr", "Zr", "Zr", "Zr"], "cartesian_positions_angstrom": [[-1.664, 3.788, -15.872], [-5.797, 5.902, -15.853], [-1.781, 9.0, -15.835], [-3.834, 10.055, -15.808], [0.367, 8.047, -15.669], [-3.784, 4.767, -15.691], [2.374, 6.916, -15.643], [0.418, 2.871, -15.605], [-1.671, 1.176, -15.303], [-3.698, 7.324, -15.215], [-5.919, 3.364, -15.284], [0.362, 5.433, -15.078], [-5.946, 7.673, -14.19], [-1.336, 7.466, -14.01], [-2.049, 5.285, -14.045], [-2.919, 2.974, -13.947], [-7.177, 5.358, -14.009], [-4.39, 11.677, -13.942], [-0.684, 9.892, -13.905], [2.222, 5.818, -13.385], [-3.432, 9.13, -13.221], [-4.64, 5.448, -13.09], [-0.936, 1.677, -13.068], [1.245, 8.194, -12.956], [0.118, 4.094, -12.758], [-6.317, 3.302, -12.855], [-5.5, 7.956, -11.832], [-2.51, 4.302, -11.768], [-1.24, 8.362, -11.732], [4.217, 8.337, -11.142], [1.887, 6.406, -10.605], [-2.414, 1.777, -10.426], [-5.971, 5.766, -10.18], [-1.983, 10.509, -10.149], [-2.048, 6.353, -10.154], [-4.308, 10.467, -8.823], [-0.054, 2.002, -8.893], [0.083, 6.192, -8.671], [-4.141, 2.117, -8.51], [-4.08, 6.284, -8.513], [-4.115, 4.205, -7.165], [-4.184, 8.39, -7.286], [-0.031, 0.025, -7.351], [0.021, 4.111, -7.37], [0.01, 8.271, -7.256], [-6.263, 4.159, -5.943], [2.057, 4.152, -5.949], [2.091, 8.311, -5.93], [-2.005, 4.136, -5.92], [-2.092, 8.323, -5.94], [-2.077, 10.385, -4.323], [-6.231, 6.231, -4.323], [2.077, 6.231, -4.323], [-2.077, 2.077, -4.323], [-2.077, 6.231, -4.323], [-4.154, 2.077, -2.726], [-4.154, 6.231, -2.726], [-4.154, 10.385, -2.726], [0.0, 2.077, -2.726], [0.0, 6.231, -2.726], [-4.154, 4.154, -1.363], [-4.154, 8.308, -1.363], [0.0, 0.0, -1.363], [0.0, 4.154, -1.363], [0.0, 8.308, -1.363], [-6.231, 4.154, 0.0], [2.077, 4.154, 0.0], [2.077, 8.308, 0.0], [-2.077, 4.154, 0.0], [-2.077, 8.308, 0.0], [-2.077, 10.385, 1.597], [-6.231, 6.231, 1.597], [2.077, 6.231, 1.597], [-2.077, 2.077, 1.597], [-2.077, 6.231, 1.597], [-4.154, 2.077, 3.195], [-4.154, 6.231, 3.195], [-4.154, 10.385, 3.195], [0.0, 2.077, 3.195], [0.0, 6.231, 3.195], [-4.154, 4.154, 4.557], [-4.154, 8.308, 4.557], [0.0, 0.0, 4.557], [0.0, 4.154, 4.557], [0.0, 8.308, 4.557], [-6.193, 4.123, 5.972], [2.098, 4.108, 5.937], [2.051, 8.364, 5.927], [-2.099, 4.186, 5.949], [-2.083, 8.299, 5.928], [2.064, 6.246, 7.403], [-2.161, 2.128, 7.538], [-6.072, 6.202, 7.565], [-2.035, 10.332, 7.544], [-2.179, 6.258, 7.552], [0.025, 2.062, 8.976], [-4.21, 10.389, 9.02], [0.005, 6.116, 9.112], [-0.036, 10.227, 9.224], [-4.085, 6.137, 9.468], [-8.286, 4.168, 10.271], [0.12, 4.033, 10.385], [-4.248, 8.416, 10.456], [0.162, 8.165, 10.561], [-1.984, 6.492, 11.184], [-4.802, 2.377, 11.614], [-6.418, 4.252, 11.866], [2.309, 8.406, 11.893], [-6.266, 8.211, 11.898], [-2.771, 9.149, 12.345], [-1.456, 4.052, 12.306], [-2.854, 2.306, 13.072], [-4.09, 4.856, 13.092], [0.43, 1.944, 13.138], [-5.19, 10.328, 13.276], [-0.354, 8.424, 13.371], [-3.089, 7.27, 13.77], [-1.232, 5.781, 13.92], [0.8, 4.693, 13.984], [-5.445, 7.337, 14.028], [-2.723, 11.643, 14.113], [2.425, 8.795, 14.246], [-1.348, 3.014, 15.106], [-3.31, 9.307, 15.17], [0.901, 7.004, 15.23], [-4.027, 3.05, 15.249], [-5.562, 5.132, 15.274], [0.235, 0.919, 15.68], [-2.909, 5.089, 15.646], [3.472, 7.128, 15.759], [2.427, 5.034, 15.755], [1.208, 3.006, 15.756], [-1.744, 7.185, 15.789], [-0.781, 9.299, 15.873], [1.754, 9.25, 16.73], [-0.275, 5.068, 16.691], [-2.284, 11.315, 16.797], [-4.377, 7.146, 16.646], [-4.394, 4.541, 17.526], [-2.312, 8.674, 17.628], [-0.275, 2.447, 17.577], [1.858, 6.607, 17.591], [-2.39, 3.516, 17.483], [-0.264, 7.656, 17.618], [-6.526, 5.613, 17.594], [-4.409, 9.751, 17.607], [3.877, 8.185, 18.456], [1.822, 4.022, 18.433], [-0.267, 10.254, 18.567], [-2.339, 6.101, 18.461], [-2.845, 10.27, 19.376], [-4.908, 6.116, 19.319], [1.305, 8.187, 19.355], [-0.797, 4.047, 19.309], [-5.961, 4.02, 19.358], [-3.903, 8.163, 19.354], [-1.854, 1.953, 19.327], [0.262, 6.076, 19.344], [-1.31, 8.175, 20.26], [-3.37, 4.037, 20.227], [2.859, 6.095, 20.242], [0.776, 1.951, 20.225], [-3.361, 11.813, 21.13], [-5.436, 7.636, 21.12], [0.78, 9.726, 21.131], [-1.278, 5.585, 21.13], [-1.314, 10.79, 21.163], [-3.388, 6.625, 21.152], [2.845, 8.721, 21.105], [0.758, 4.528, 21.104], [0.775, 7.143, 21.959], [-1.286, 2.989, 21.959], [-3.389, 9.218, 22.009], [-5.453, 5.054, 21.99], [2.324, 5.079, 22.854], [0.269, 0.926, 22.875], [-1.831, 7.162, 22.951], [-3.857, 2.991, 22.902], [3.329, 7.135, 22.863], [1.326, 2.942, 22.877], [-0.817, 9.19, 22.919], [-2.835, 5.028, 22.887], [-4.405, 7.13, 23.824], [-2.376, 11.296, 23.802], [-0.256, 5.077, 23.737], [1.79, 9.238, 23.709]]}, "structure_relaxed_in_r2scan": {"lattice_angstrom": [[4.154, 8.308, 0.0], [-8.308, 4.154, 0.0], [-2.755, 0.749, 40.522]], "species": ["Cu", "Cu", "Cu", "Cu", "Cu", "Cu", "Cu", "Cu", "Cu", "Cu", "Cu", "Cu", "Cu", "Cu", "Cu", "Cu", "Cu", "Cu", "Cu", "Cu", "Zr", "Zr", "As", "Zr", "Zr", "As", "As", "As", "As", "Zr", "In", "In", "In", "In", "In", "As", "As", "As", "As", "As", "Ga", "Ga", "Ga", "Ga", "Ga", "As", "As", "As", "As", "As", "In", "In", "In", "In", "In", "As", "As", "As", "As", "As", "Ga", "Ga", "Ga", "Ga", "Ga", "As", "As", "As", "As", "As", "In", "In", "In", "In", "In", "As", "As", "As", "As", "As", "Ga", "Ga", "Ga", "Ga", "Ga", "As", "As", "As", "As", "As", "In", "In", "In", "In", "In", "As", "As", "As", "As", "As", "Ga", "Ga", "Ga", "Ga", "Zr", "Ga", "As", "As", "As", "As", "As", "Cu", "Zr", "Zr", "Zr", "Zr", "Cu", "Cu", "Cu", "Cu", "Cu", "Cu", "Cu", "Cu", "Cu", "Cu", "Cu", "Cu", "Cu", "Cu", "Cu", "Cu", "Cu", "Cu", "Zr", "Zr", "Zr", "Zr", "Cu", "Cu", "Cu", "Cu", "Cu", "Cu", "Cu", "Cu", "Cu", "Cu", "Cu", "Cu", "Cu", "Cu", "Cu", "Cu", "Cu", "Cu", "Cu", "Cu", "Zr", "Zr", "Zr", "Zr", "Cu", "Cu", "Cu", "Cu", "Cu", "Cu", "Cu", "Cu", "Cu", "Cu", "Cu", "Cu", "Cu", "Cu", "Cu", "Cu", "Cu", "Cu", "Cu", "Cu", "Zr", "Zr", "Zr", "Zr"], "cartesian_positions_angstrom": [[-1.661, 3.774, -15.901], [-5.802, 5.883, -15.836], [-1.788, 8.998, -15.835], [-3.842, 10.073, -15.845], [0.362, 8.069, -15.655], [-3.769, 4.754, -15.685], [2.377, 6.926, -15.63], [0.432, 2.88, -15.59], [-1.631, 1.188, -15.304], [-3.697, 7.302, -15.239], [-5.933, 3.348, -15.288], [0.402, 5.443, -15.058], [-5.928, 7.676, -14.188], [-1.34, 7.44, -14.015], [-1.987, 5.252, -14.053], [-2.896, 2.961, -13.955], [-7.172, 5.39, -13.955], [-4.392, 11.694, -13.945], [-0.674, 9.878, -13.906], [2.249, 5.804, -13.341], [-3.407, 9.146, -13.306], [-4.589, 5.504, -13.123], [-0.974, 1.626, -13.017], [1.216, 8.145, -12.985], [0.163, 4.01, -12.77], [-6.288, 3.322, -12.876], [-5.378, 7.973, -11.831], [-2.458, 4.304, -11.766], [-1.256, 8.375, -11.708], [4.23, 8.305, -11.168], [1.798, 6.352, -10.639], [-2.407, 1.77, -10.405], [-6.023, 5.798, -10.186], [-2.001, 10.504, -10.127], [-2.05, 6.364, -10.152], [-4.339, 10.436, -8.805], [-0.084, 2.048, -8.835], [0.065, 6.202, -8.615], [-4.151, 2.112, -8.484], [-4.108, 6.28, -8.522], [-4.116, 4.206, -7.172], [-4.207, 8.386, -7.291], [-0.033, 0.021, -7.375], [0.009, 4.114, -7.355], [-0.008, 8.271, -7.237], [-6.268, 4.159, -5.935], [2.046, 4.152, -5.926], [2.09, 8.31, -5.915], [-2.017, 4.142, -5.902], [-2.114, 8.325, -5.926], [-2.077, 10.385, -4.323], [-6.231, 6.231, -4.323], [2.077, 6.231, -4.323], [-2.077, 2.077, -4.323], [-2.077, 6.231, -4.323], [-4.154, 2.077, -2.726], [-4.154, 6.231, -2.726], [-4.154, 10.385, -2.726], [0.0, 2.077, -2.726], [0.0, 6.231, -2.726], [-4.154, 4.154, -1.363], [-4.154, 8.308, -1.363], [0.0, 0.0, -1.363], [0.0, 4.154, -1.363], [0.0, 8.308, -1.363], [-6.231, 4.154, 0.0], [2.077, 4.154, 0.0], [2.077, 8.308, 0.0], [-2.077, 4.154, 0.0], [-2.077, 8.308, 0.0], [-2.077, 10.385, 1.597], [-6.231, 6.231, 1.597], [2.077, 6.231, 1.597], [-2.077, 2.077, 1.597], [-2.077, 6.231, 1.597], [-4.154, 2.077, 3.195], [-4.154, 6.231, 3.195], [-4.154, 10.385, 3.195], [0.0, 2.077, 3.195], [0.0, 6.231, 3.195], [-4.154, 4.154, 4.557], [-4.154, 8.308, 4.557], [0.0, 0.0, 4.557], [0.0, 4.154, 4.557], [0.0, 8.308, 4.557], [-6.196, 4.142, 5.96], [2.097, 4.115, 5.918], [2.054, 8.356, 5.91], [-2.097, 4.189, 5.928], [-2.083, 8.298, 5.908], [2.079, 6.24, 7.42], [-2.167, 2.126, 7.53], [-6.075, 6.224, 7.578], [-2.031, 10.336, 7.544], [-2.191, 6.259, 7.553], [0.015, 2.081, 8.954], [-4.197, 10.402, 9.026], [-0.008, 6.141, 9.056], [-0.033, 10.23, 9.219], [-4.081, 6.115, 9.425], [-8.312, 4.194, 10.271], [0.097, 4.068, 10.356], [-4.267, 8.415, 10.468], [0.144, 8.145, 10.55], [-2.054, 6.507, 11.251], [-4.837, 2.373, 11.615], [-6.44, 4.242, 11.831], [2.276, 8.389, 11.874], [-6.293, 8.225, 11.846], [-2.872, 9.14, 12.454], [-1.436, 4.046, 12.277], [-2.814, 2.285, 12.988], [-4.08, 4.83, 13.045], [0.491, 1.932, 13.187], [-5.314, 10.346, 13.32], [-0.391, 8.461, 13.394], [-3.083, 7.19, 13.821], [-1.194, 5.766, 13.903], [0.795, 4.658, 13.988], [-5.413, 7.368, 13.986], [-2.78, 11.673, 14.087], [2.422, 8.819, 14.231], [-1.357, 3.006, 15.092], [-3.298, 9.306, 15.125], [0.91, 7.009, 15.216], [-4.052, 3.037, 15.168], [-5.563, 5.151, 15.237], [0.231, 0.925, 15.695], [-2.904, 5.084, 15.605], [3.479, 7.139, 15.746], [2.427, 5.034, 15.763], [1.234, 3.004, 15.733], [-1.722, 7.178, 15.786], [-0.774, 9.306, 15.901], [1.774, 9.244, 16.738], [-0.267, 5.067, 16.701], [-2.293, 11.331, 16.791], [-4.372, 7.138, 16.647], [-4.382, 4.541, 17.506], [-2.309, 8.668, 17.632], [-0.256, 2.456, 17.57], [1.873, 6.616, 17.59], [-2.389, 3.521, 17.47], [-0.259, 7.66, 17.616], [-6.519, 5.624, 17.592], [-4.406, 9.756, 17.599], [3.888, 8.186, 18.46], [1.828, 4.021, 18.438], [-0.257, 10.251, 18.55], [-2.327, 6.112, 18.455], [-2.84, 10.275, 19.373], [-4.892, 6.112, 19.317], [1.304, 8.191, 19.358], [-0.792, 4.044, 19.31], [-5.947, 4.015, 19.35], [-3.908, 8.166, 19.353], [-1.852, 1.95, 19.312], [0.258, 6.075, 19.337], [-1.307, 8.181, 20.258], [-3.365, 4.028, 20.226], [2.851, 6.102, 20.241], [0.784, 1.947, 20.219], [-3.352, 11.821, 21.135], [-5.432, 7.631, 21.134], [0.784, 9.721, 21.15], [-1.268, 5.585, 21.145], [-1.307, 10.795, 21.173], [-3.38, 6.629, 21.167], [2.849, 8.723, 21.113], [0.764, 4.527, 21.116], [0.78, 7.135, 21.98], [-1.282, 2.99, 21.971], [-3.395, 9.218, 22.018], [-5.443, 5.059, 22.004], [2.327, 5.071, 22.875], [0.264, 0.931, 22.892], [-1.815, 7.165, 22.979], [-3.84, 2.996, 22.906], [3.336, 7.124, 22.867], [1.327, 2.927, 22.896], [-0.83, 9.196, 22.939], [-2.822, 5.027, 22.908], [-4.388, 7.123, 23.833], [-2.378, 11.296, 23.764], [-0.249, 5.06, 23.741], [1.79, 9.236, 23.696]]}}, {"contact_face": "(100)", "contact_strains_percent": [-3.8, -3.8], "area_angstrom2": 86.3, "formula": "As44Cu80Ga20In20Zr24", "electron_barrier_eV": -0.15, "hole_barrier_eV": 0.67, "interface_energy_J_per_m2": 0.37, "k_mesh": [4, 4, 1], "largest_force_eV_per_angstrom": 0.085, "relaxation_settled": true, "thickest_mixed_layer_angstrom": 2.3, "contact_atoms": 104, "contact_atoms_over_3.6_angstrom_from_the_semiconductors": 72, "structure_from_the_learned_potential": {"lattice_angstrom": [[4.154, 8.308, 0.0], [-8.308, 4.154, 0.0], [0.631, -0.396, 40.832]], "species": ["Cu", "Cu", "Cu", "Cu", "Cu", "Cu", "Cu", "Cu", "Cu", "Cu", "Cu", "Cu", "Cu", "Cu", "Cu", "Cu", "Cu", "Cu", "Zr", "Cu", "Cu", "Zr", "Zr", "Zr", "As", "As", "As", "As", "Zr", "In", "Zr", "In", "In", "In", "As", "As", "As", "As", "As", "In", "Ga", "Ga", "Ga", "Ga", "Ga", "As", "As", "As", "As", "As", "In", "In", "In", "In", "In", "As", "As", "As", "As", "As", "Ga", "Ga", "Ga", "Ga", "Ga", "As", "As", "As", "As", "As", "In", "In", "In", "In", "In", "As", "As", "As", "As", "As", "Ga", "Ga", "Ga", "Ga", "Ga", "As", "As", "As", "As", "As", "In", "In", "In", "In", "In", "As", "As", "As", "As", "As", "Ga", "Ga", "Ga", "Ga", "Zr", "Zr", "As", "Ga", "As", "As", "As", "As", "Zr", "Zr", "Zr", "Zr", "Cu", "Cu", "Cu", "Cu", "Cu", "Cu", "Cu", "Cu", "Cu", "Cu", "Cu", "Cu", "Cu", "Cu", "Cu", "Cu", "Cu", "Cu", "Cu", "Cu", "Zr", "Zr", "Zr", "Zr", "Cu", "Cu", "Cu", "Cu", "Cu", "Cu", "Cu", "Cu", "Cu", "Cu", "Cu", "Cu", "Cu", "Cu", "Cu", "Cu", "Cu", "Cu", "Cu", "Cu", "Zr", "Zr", "Zr", "Zr", "Cu", "Cu", "Cu", "Cu", "Cu", "Cu", "Cu", "Cu", "Cu", "Cu", "Cu", "Cu", "Cu", "Cu", "Cu", "Cu", "Cu", "Cu", "Cu", "Cu", "Zr", "Zr", "Zr", "Zr"], "cartesian_positions_angstrom": [[-2.672, 1.175, -15.785], [-1.643, 3.252, -15.688], [-5.795, 5.371, -15.626], [-3.897, 9.598, -15.487], [0.274, 7.466, -15.778], [-0.755, 5.409, -15.714], [-4.814, 7.508, -15.605], [-6.797, 3.3, -15.586], [1.778, 5.371, -15.192], [-4.199, 3.187, -15.18], [-0.068, 1.288, -15.11], [-2.229, 7.536, -15.176], [1.904, 7.642, -14.096], [-0.197, 9.172, -14.087], [-2.526, 4.714, -13.941], [-6.295, 7.004, -13.82], [-0.041, 4.029, -13.871], [-2.346, 10.03, -13.699], [-1.997, 1.971, -13.183], [-4.081, 11.79, -13.613], [-3.836, 6.757, -13.44], [-5.452, 9.502, -12.812], [-5.321, 4.302, -13.046], [-0.72, 6.62, -13.083], [0.57, 1.465, -12.48], [-2.738, 8.34, -11.962], [1.392, 7.765, -11.781], [-3.009, 3.973, -11.636], [-0.446, 9.735, -11.342], [-5.429, 6.858, -11.089], [-0.118, 3.862, -11.182], [-3.086, 11.178, -11.175], [2.096, 5.788, -9.924], [-1.969, 6.231, -10.222], [0.283, 2.222, -8.783], [-0.018, 6.128, -8.448], [-4.168, 6.258, -8.785], [-3.976, 10.46, -8.7], [-0.248, 10.278, -8.689], [-2.046, 1.85, -9.879], [-4.208, 4.143, -7.384], [-4.095, 8.293, -7.351], [0.036, 0.065, -7.358], [-0.033, 4.062, -7.15], [0.015, 8.319, -7.209], [-6.231, 4.172, -5.953], [2.128, 4.151, -5.933], [2.129, 8.33, -5.944], [-2.16, 4.135, -5.931], [-2.08, 8.298, -5.913], [-2.077, 10.385, -4.323], [-6.231, 6.231, -4.323], [2.077, 6.231, -4.323], [-2.077, 2.077, -4.323], [-2.077, 6.231, -4.323], [-4.154, 2.077, -2.726], [-4.154, 6.231, -2.726], [-4.154, 10.385, -2.726], [0.0, 2.077, -2.726], [0.0, 6.231, -2.726], [-4.154, 4.154, -1.363], [-4.154, 8.308, -1.363], [0.0, 0.0, -1.363], [0.0, 4.154, -1.363], [0.0, 8.308, -1.363], [-6.231, 4.154, 0.0], [2.077, 4.154, 0.0], [2.077, 8.308, 0.0], [-2.077, 4.154, 0.0], [-2.077, 8.308, 0.0], [-2.077, 10.385, 1.597], [-6.231, 6.231, 1.597], [2.077, 6.231, 1.597], [-2.077, 2.077, 1.597], [-2.077, 6.231, 1.597], [-4.154, 2.077, 3.195], [-4.154, 6.231, 3.195], [-4.154, 10.385, 3.195], [0.0, 2.077, 3.195], [0.0, 6.231, 3.195], [-4.154, 4.154, 4.557], [-4.154, 8.308, 4.557], [0.0, 0.0, 4.557], [0.0, 4.154, 4.557], [0.0, 8.308, 4.557], [-6.232, 4.143, 5.92], [2.093, 4.172, 5.948], [2.086, 8.349, 5.957], [-2.07, 4.143, 5.92], [-2.105, 8.24, 5.916], [-2.229, 10.327, 7.443], [-2.12, 6.178, 7.553], [-6.22, 6.22, 7.524], [-1.989, 2.132, 7.582], [2.106, 6.273, 7.544], [-4.258, 2.149, 8.935], [0.112, 2.163, 9.219], [-0.038, 6.229, 9.231], [-4.171, 10.291, 9.223], [-4.162, 6.037, 9.334], [0.037, 8.462, 10.253], [1.026, 4.189, 10.358], [-5.166, 3.907, 10.497], [-4.734, 8.215, 10.678], [-8.106, 4.119, 10.864], [-2.438, 5.946, 11.537], [2.023, 9.269, 11.639], [-3.384, 3.306, 12.117], [-1.442, 8.613, 12.233], [-4.49, 10.4, 12.471], [0.042, 4.894, 12.584], [-4.813, 5.577, 13.12], [1.152, 7.259, 13.177], [-1.883, 11.343, 13.254], [-1.079, 2.672, 13.464], [-3.766, 8.021, 13.587], [-6.916, 5.9, 14.194], [0.484, 10.056, 14.159], [3.9, 8.302, 14.067], [-1.599, 5.911, 14.257], [1.569, 4.146, 14.368], [-3.22, 4.198, 14.428], [-1.062, 8.332, 14.55], [-5.129, 10.29, 14.689], [-4.714, 5.996, 15.586], [1.589, 8.178, 15.619], [-2.694, 10.061, 15.633], [-0.578, 4.047, 15.737], [-6.83, 4.331, 16.032], [-4.781, 3.322, 16.031], [-0.515, 1.439, 16.01], [-2.664, 7.511, 16.137], [-2.569, 2.485, 16.152], [-4.76, 8.515, 16.182], [-0.492, 6.623, 16.228], [1.532, 5.565, 16.288], [-0.527, 9.171, 17.117], [-4.698, 11.259, 17.18], [-2.637, 4.989, 17.156], [-6.811, 7.027, 17.094], [-3.173, 9.087, 18.004], [1.005, 7.089, 18.069], [-5.262, 4.929, 17.926], [-1.052, 2.893, 18.019], [-4.192, 7.044, 17.995], [-0.026, 5.037, 18.046], [-2.111, 11.212, 17.976], [2.082, 9.189, 17.977], [-3.653, 2.914, 18.909], [-7.81, 4.994, 18.946], [-1.595, 7.083, 18.906], [-5.75, 9.133, 18.887], [-3.671, 5.472, 19.744], [0.51, 3.433, 19.779], [-1.574, 9.655, 19.746], [2.593, 7.608, 19.791], [-1.603, 4.478, 19.784], [-5.769, 6.528, 19.733], [0.491, 8.665, 19.782], [-3.68, 10.699, 19.764], [0.481, 6.047, 20.668], [-3.685, 8.097, 20.648], [-1.568, 1.883, 20.678], [-5.732, 3.942, 20.654], [-2.157, 6.029, 21.547], [-6.256, 8.089, 21.542], [-0.041, 10.172, 21.555], [-4.164, 12.234, 21.568], [-3.141, 3.97, 21.568], [-7.256, 6.028, 21.556], [-1.097, 8.134, 21.542], [-5.217, 10.199, 21.559], [1.537, 8.109, 22.439], [-2.638, 10.185, 22.355], [-0.558, 3.962, 22.438], [-4.701, 6.021, 22.393], [-2.583, 2.381, 23.294], [-6.736, 4.438, 23.354], [-0.574, 6.532, 23.258], [-4.692, 8.639, 23.342], [-0.526, 1.372, 23.286], [-4.708, 3.434, 23.332], [1.48, 5.511, 23.287], [-2.681, 7.618, 23.348], [-6.744, 7.06, 24.168], [-2.662, 4.998, 24.261], [-4.661, 11.2, 24.225], [-0.609, 9.158, 24.152]]}, "structure_relaxed_in_r2scan": {"lattice_angstrom": [[4.154, 8.308, 0.0], [-8.308, 4.154, 0.0], [0.646, -0.425, 40.862]], "species": ["Cu", "Cu", "Cu", "Cu", "Cu", "Cu", "Cu", "Cu", "Cu", "Cu", "Cu", "Cu", "Cu", "Cu", "Cu", "Cu", "Cu", "Cu", "Zr", "Cu", "Cu", "Zr", "Zr", "Zr", "As", "As", "As", "As", "Zr", "In", "Zr", "In", "In", "In", "As", "As", "As", "As", "As", "In", "Ga", "Ga", "Ga", "Ga", "Ga", "As", "As", "As", "As", "As", "In", "In", "In", "In", "In", "As", "As", "As", "As", "As", "Ga", "Ga", "Ga", "Ga", "Ga", "As", "As", "As", "As", "As", "In", "In", "In", "In", "In", "As", "As", "As", "As", "As", "Ga", "Ga", "Ga", "Ga", "Ga", "As", "As", "As", "As", "As", "In", "In", "In", "In", "In", "As", "As", "As", "As", "As", "Ga", "Ga", "Ga", "Ga", "Zr", "Zr", "As", "Ga", "As", "As", "As", "As", "Zr", "Zr", "Zr", "Zr", "Cu", "Cu", "Cu", "Cu", "Cu", "Cu", "Cu", "Cu", "Cu", "Cu", "Cu", "Cu", "Cu", "Cu", "Cu", "Cu", "Cu", "Cu", "Cu", "Cu", "Zr", "Zr", "Zr", "Zr", "Cu", "Cu", "Cu", "Cu", "Cu", "Cu", "Cu", "Cu", "Cu", "Cu", "Cu", "Cu", "Cu", "Cu", "Cu", "Cu", "Cu", "Cu", "Cu", "Cu", "Zr", "Zr", "Zr", "Zr", "Cu", "Cu", "Cu", "Cu", "Cu", "Cu", "Cu", "Cu", "Cu", "Cu", "Cu", "Cu", "Cu", "Cu", "Cu", "Cu", "Cu", "Cu", "Cu", "Cu", "Zr", "Zr", "Zr", "Zr"], "cartesian_positions_angstrom": [[-2.691, 1.193, -15.787], [-1.655, 3.279, -15.676], [-5.799, 5.397, -15.625], [-3.93, 9.644, -15.482], [0.242, 7.499, -15.775], [-0.78, 5.433, -15.672], [-4.834, 7.541, -15.606], [-6.812, 3.322, -15.607], [1.748, 5.401, -15.226], [-4.213, 3.219, -15.21], [-0.079, 1.296, -15.12], [-2.274, 7.57, -15.168], [1.883, 7.664, -14.103], [-0.224, 9.218, -14.098], [-2.538, 4.729, -13.914], [-6.29, 6.975, -13.82], [-0.008, 4.023, -13.88], [-2.361, 10.036, -13.725], [-2.042, 2.016, -13.205], [-4.101, 11.772, -13.621], [-3.864, 6.758, -13.41], [-5.522, 9.483, -12.834], [-5.342, 4.238, -13.039], [-0.653, 6.648, -13.098], [0.523, 1.476, -12.55], [-2.651, 8.325, -12.016], [1.44, 7.778, -11.787], [-3.058, 3.963, -11.607], [-0.434, 9.747, -11.333], [-5.467, 6.896, -11.085], [-0.181, 3.843, -11.201], [-3.103, 11.138, -11.162], [2.1, 5.753, -9.958], [-1.94, 6.202, -10.228], [0.306, 2.18, -8.761], [0.003, 6.127, -8.45], [-4.162, 6.266, -8.788], [-4.01, 10.441, -8.674], [-0.222, 10.271, -8.668], [-2.013, 1.787, -9.861], [-4.184, 4.15, -7.394], [-4.086, 8.295, -7.345], [0.04, 0.046, -7.343], [-0.025, 4.051, -7.16], [0.022, 8.302, -7.207], [-6.215, 4.167, -5.945], [2.136, 4.151, -5.919], [2.134, 8.321, -5.928], [-2.15, 4.138, -5.924], [-2.072, 8.296, -5.899], [-2.077, 10.385, -4.323], [-6.231, 6.231, -4.323], [2.077, 6.231, -4.323], [-2.077, 2.077, -4.323], [-2.077, 6.231, -4.323], [-4.154, 2.077, -2.726], [-4.154, 6.231, -2.726], [-4.154, 10.385, -2.726], [0.0, 2.077, -2.726], [0.0, 6.231, -2.726], [-4.154, 4.154, -1.363], [-4.154, 8.308, -1.363], [0.0, 0.0, -1.363], [0.0, 4.154, -1.363], [0.0, 8.308, -1.363], [-6.231, 4.154, 0.0], [2.077, 4.154, 0.0], [2.077, 8.308, 0.0], [-2.077, 4.154, 0.0], [-2.077, 8.308, 0.0], [-2.077, 10.385, 1.597], [-6.231, 6.231, 1.597], [2.077, 6.231, 1.597], [-2.077, 2.077, 1.597], [-2.077, 6.231, 1.597], [-4.154, 2.077, 3.195], [-4.154, 6.231, 3.195], [-4.154, 10.385, 3.195], [0.0, 2.077, 3.195], [0.0, 6.231, 3.195], [-4.154, 4.154, 4.557], [-4.154, 8.308, 4.557], [0.0, 0.0, 4.557], [0.0, 4.154, 4.557], [0.0, 8.308, 4.557], [-6.23, 4.16, 5.91], [2.094, 4.176, 5.936], [2.09, 8.374, 5.94], [-2.063, 4.151, 5.912], [-2.1, 8.223, 5.892], [-2.21, 10.318, 7.399], [-2.108, 6.177, 7.566], [-6.194, 6.23, 7.538], [-1.974, 2.146, 7.591], [2.114, 6.295, 7.52], [-4.255, 2.158, 8.901], [0.128, 2.15, 9.215], [0.001, 6.251, 9.192], [-4.151, 10.271, 9.168], [-4.131, 6.005, 9.328], [0.049, 8.479, 10.243], [1.086, 4.191, 10.324], [-5.195, 3.898, 10.489], [-4.666, 8.207, 10.628], [-8.145, 4.087, 10.854], [-2.418, 6.013, 11.584], [2.042, 9.294, 11.642], [-3.407, 3.325, 12.117], [-1.451, 8.69, 12.216], [-4.497, 10.399, 12.448], [0.042, 4.904, 12.511], [-4.81, 5.6, 13.144], [1.149, 7.258, 13.136], [-1.912, 11.321, 13.254], [-1.104, 2.729, 13.487], [-3.791, 8.055, 13.62], [-6.924, 5.927, 14.222], [0.473, 10.027, 14.131], [3.892, 8.314, 14.043], [-1.631, 5.884, 14.284], [1.502, 4.191, 14.346], [-3.268, 4.181, 14.428], [-1.062, 8.31, 14.526], [-5.165, 10.312, 14.666], [-4.712, 5.979, 15.6], [1.585, 8.172, 15.596], [-2.708, 10.052, 15.628], [-0.587, 4.045, 15.761], [-6.831, 4.317, 16.029], [-4.783, 3.298, 16.043], [-0.496, 1.44, 15.985], [-2.664, 7.506, 16.13], [-2.57, 2.47, 16.123], [-4.776, 8.52, 16.163], [-0.495, 6.619, 16.225], [1.525, 5.558, 16.292], [-0.555, 9.159, 17.137], [-4.705, 11.244, 17.196], [-2.641, 4.976, 17.183], [-6.818, 7.035, 17.138], [-3.188, 9.083, 18.016], [1.0, 7.081, 18.069], [-5.273, 4.926, 17.937], [-1.065, 2.878, 18.018], [-4.198, 7.049, 17.974], [-0.029, 5.038, 18.054], [-2.111, 11.213, 17.979], [2.07, 9.188, 17.961], [-3.669, 2.901, 18.919], [-7.821, 4.982, 18.945], [-1.597, 7.078, 18.916], [-5.754, 9.14, 18.903], [-3.671, 5.486, 19.748], [0.503, 3.428, 19.778], [-1.575, 9.652, 19.752], [2.591, 7.603, 19.798], [-1.614, 4.47, 19.784], [-5.772, 6.539, 19.734], [0.485, 8.658, 19.785], [-3.682, 10.705, 19.771], [0.476, 6.038, 20.68], [-3.683, 8.101, 20.656], [-1.573, 1.869, 20.683], [-5.738, 3.947, 20.663], [-2.161, 6.024, 21.576], [-6.256, 8.086, 21.56], [-0.047, 10.171, 21.57], [-4.163, 12.232, 21.594], [-3.142, 3.968, 21.578], [-7.265, 6.031, 21.566], [-1.099, 8.127, 21.559], [-5.219, 10.199, 21.578], [1.533, 8.094, 22.437], [-2.637, 10.188, 22.384], [-0.565, 3.956, 22.441], [-4.698, 6.025, 22.423], [-2.579, 2.373, 23.308], [-6.731, 4.443, 23.375], [-0.582, 6.523, 23.293], [-4.691, 8.646, 23.368], [-0.534, 1.372, 23.309], [-4.708, 3.445, 23.35], [1.457, 5.51, 23.303], [-2.697, 7.617, 23.371], [-6.754, 7.059, 24.144], [-2.658, 4.987, 24.266], [-4.674, 11.204, 24.221], [-0.598, 9.151, 24.12]]}}], "notes_on_the_results": {"notes": ["in cells 1, 2, 3 and 4 the two interfaces together are rich in the semiconductor's anions, as the search could choose among a face's endings and add atoms; a real contact with fewer to draw on could have another barrier", "at electron barriers under 0.17 eV the Fermi level is inside r²SCAN's own conduction band, whose electrons may hold the barrier up", "in all of its cells the two crystals have mixed, so the interface isn't abrupt: the barrier there is that of the mixed layer found, and not of the contact's own crystal and face, and the interface energy includes the heat of that reaction, as far as this thin cell and short search let it go", "the search could add or remove atoms at the chemical potentials given, as if from a reservoir, and the interface energy includes what that gained; had the two crystals been their only source, with pure elements left over or the alloy's proportions shifted, the same cells would give 0.71 J/m², or less if those elements reacted in turn", "along (001) this ordered alloy is a stack of pure planes, and the search tried only three of each face's four endings, so which parent compound's layer meets the contact, and a surplus of up to a plane, may come from that limit or from only a slight preference", "the calculated gap is 0.2 to 0.4 eV narrower than the measured one"]}, "run_times": ["structure search with the learned potential PET-MAD, 5 runs (186 to 208 atoms): 931 to 1,374 s each on 16 vCPUs (AMD EPYC).", "r²SCAN relaxation in our DFT code, 4 runs (186 to 200 atoms): 164 to 494 s each on 60 vCPUs (AMD EPYC).", "r²SCAN single point in our DFT code (200 atoms): 1,042 s on 60 vCPUs (AMD EPYC).", "r²SCAN single point in our DFT code, 3 runs (186 to 200 atoms): 238 to 413 s each on 60 vCPUs (AMD EPYC)."]}